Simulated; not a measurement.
{"formula": "Ni2FeGeO6", "space_group": "P1", "property": "electric field gradients and quadrupole couplings", "method": {"name": "r²SCAN+U (U = 2.4 eV on Ni and 2.5 eV on Fe)", "program": "our DFT code", "known_error": "In our tests on 74 crystals, none a known magnet or with a U, 83 quadrupole couplings lay typically 10% from the measured ones, but small ones can be far off, and in four salts with nearly degenerate d orbitals Fe's Mössbauer splittings were mostly 1.6 to 3 times too large."}, "notes": ["The gradients are for atoms at rest. Vzz is the tensor's principal value of largest size. A coupling is the size of eQVzz/h, for the isotope's tabulated quadrupole moment Q (Stone, IAEA, INDC(NDS)-0833, 2021). A site's number counts its element's sites in the structure's order.", "The gradients are those of the magnetic state, whose order, uneven filling of the orbitals or slight distortion can give a site a gradient or an asymmetry that the structure's symmetry forbids. Where it makes a site's atoms differ, the largest is given. An NQR line leaves out the hyperfine field of that order, which would split it.", "The remaining notes are on the crystal's structure and ground state.", "In our tests on oxides, the gap in r²SCAN with a U missed measured ones by 0.5 eV on average, and was about as often too wide as too narrow.", "r²SCAN+U can choose the wrong magnetic order, or give one to a crystal that really has none."], "caution": "Some of these results are doubtful; see the notes after them.", "structure": {"cell": {"a": 4.903, "b": 4.94, "c": 5.297, "alpha": 62.76, "beta": 89.77, "gamma": 61.31}, "sites": [["Ni", "1a", 0, 0, 0], ["Ni", "1a", 0.4908, 0.0209, 0.4693], ["Fe", "1a", 0.2074, 0.5914, 0.6063], ["Ge", "1a", 0.6923, 0.6103, 0.0765], ["O", "1a", 0.0664, 0.1421, 0.2629], ["O", "1a", 0.2937, 0.1032, 0.7978], ["O", "1a", 0.4214, 0.5109, 0.2845], ["O", "1a", 0.5954, 0.512, 0.7916], ["O", "1a", 0.798, 0.797, 0.2692], ["O", "1a", 0.9008, 0.8094, 0.7978]], "relaxed_in": "r²SCAN+U (U = 2.4 eV on Ni and 2.5 eV on Fe)", "starting_structure": "a calculated one from the Alexandria database"}, "values": {"sites": {"Ni1": {"Vzz_1e21_V_per_m2": -6.85, "asymmetry": 0.27, "isotope": "61Ni", "quadrupole_coupling_size_MHz": 26.8, "highest_NQR_line_MHz": 13.6}, "Ni2": {"Vzz_1e21_V_per_m2": -2.15, "asymmetry": 0.38, "isotope": "61Ni", "quadrupole_coupling_size_MHz": 8.42, "highest_NQR_line_MHz": 4.31}, "Fe": {"Vzz_1e21_V_per_m2": 2.13, "asymmetry": 0.37}, "Ge": {"Vzz_1e21_V_per_m2": 4.36, "asymmetry": 0.3, "isotope": "73Ge", "quadrupole_coupling_size_MHz": 20.7, "highest_NQR_line_MHz": 3.42}, "O1": {"Vzz_1e21_V_per_m2": -8.91, "asymmetry": 0.17, "Vzz_axis": "at 89° to its shortest bond (to Ge)", "isotope": "17O", "quadrupole_coupling_size_MHz": 5.51, "highest_NQR_line_MHz": 1.64}, "O2": {"Vzz_1e21_V_per_m2": -6.97, "asymmetry": 0.48, "Vzz_axis": "at 85° to its shortest bond (to Ni)", "isotope": "17O", "quadrupole_coupling_size_MHz": 4.32, "highest_NQR_line_MHz": 1.24}, "O3": {"Vzz_1e21_V_per_m2": 7.13, "asymmetry": 0.81, "Vzz_axis": "towards a neighbouring Ge", "isotope": "17O", "quadrupole_coupling_size_MHz": 4.41, "highest_NQR_line_MHz": 1.2}, "O4": {"Vzz_1e21_V_per_m2": -5.11, "asymmetry": 0.69, "Vzz_axis": "at 78° to its shortest bond (to Ge)", "isotope": "17O", "quadrupole_coupling_size_MHz": 3.16, "highest_NQR_line_MHz": 0.881}, "O5": {"Vzz_1e21_V_per_m2": -7.84, "asymmetry": 0.15, "Vzz_axis": "at 89° to its shortest bond (to Ge)", "isotope": "17O", "quadrupole_coupling_size_MHz": 4.85, "highest_NQR_line_MHz": 1.45}, "O6": {"Vzz_1e21_V_per_m2": -7.35, "asymmetry": 0.56, "Vzz_axis": "at 87° to its shortest bond (to Ni)", "isotope": "17O", "quadrupole_coupling_size_MHz": 4.55, "highest_NQR_line_MHz": 1.29}}}, "ground_state": {"method": "r²SCAN+U", "program": "our DFT code", "energy_above_hull_meV_per_atom": 69, "magnetic_order": "antiferromagnetic"}, "notes_on_the_results": {"notes": ["By Löwdin's projections, O1's p orbital along the axis of Vzz holds 1.84 electrons, and the two across it 1.63 each on average; O5's p orbital along the axis of Vzz holds 1.83 electrons, and the two across it 1.63 each on average; O6's p orbital along the axis of Vzz holds 1.82 electrons, and the two across it 1.64 each on average. These counts move charge from anions to cations, so they compare only between sites with like neighbours, and to about 0.03 electron. In our tests such counts followed large changes of a gradient, but not always those of about 10%.", "The gradient at Ni1 and Ni2 is less sure than the known error says. In our repeats of gradients over 0.3 × 10²¹ V/m² that passed our other checks, our DFT code's and VASP's sizes differed by over a quarter at 17 of 48 sites of Ni and 12 of 44 of Ir, against 4% of all others.", "Where the asymmetry is near 1, Vzz's sign and axis say little.", "The remaining notes are on the crystal's structure and ground state.", "The electrons with a U may settle in several states, and this is the lowest that a search found in this cell."]}, "run_times": {"this_property": ["Our DFT code, r²SCAN+U single point with electric field gradients (20 atoms, 200 k-points, spin-polarised): 68 s on 16 vCPUs (AMD EPYC).", "Our DFT code, r²SCAN+U single point (20 atoms, 200 k-points, spin-polarised): 66 s on 16 vCPUs (AMD EPYC).", "Together these used 36 vCPU-minutes."]}}